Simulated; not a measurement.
{"formula": "CaIrInGa", "space_group": "Cmc2_1", "property": "Bader charges", "method": {"name": "r²SCAN, with Bader's analysis of the density", "program": "our DFT code", "known_error": "In our tests on over 100 crystals, our DFT code's and VASP's mean charges of an element differed by 0.01 e in the median, and by about 0.3 e at most, in perchlorates, where our DFT code's match a calculation with all the electrons."}, "notes": ["A Bader charge is not an oxidation state: in a salt it's usually smaller, and in an alloy it also counts how the atoms share the space.", "Our own script averages the atoms' charges, and gives any maximum of the density on a bond between two like atoms of a non-metal or metalloid to those atoms.", "Electrons between the atoms, as in an electride, count as an atom's unless the density has a maximum there.", "The values leave out spin–orbit coupling."], "values": {"mean_charges_e": {"Ca": 1.39, "Ir": -1.6, "In": 0.12, "Ga": 0.1}, "mean_basin_volumes_Å3": {"Ca": 13.8, "Ir": 26.9, "In": 23.4, "Ga": 18.6}}, "structure": {"cell": {"a": 4.265, "b": 10.487, "c": 7.396}, "sites": [["Ca", "4a", 0, 0.0703, 0], ["Ir", "4a", 0, 0.2123, 0.474], ["In", "4a", 0, 0.3654, 0.1791], ["Ga", "4a", 0, 0.3332, 0.7843]], "relaxed_in": "r²SCAN", "starting_structure": "a calculated one from the Open Quantum Materials Database"}, "ground_state": {"method": "r²SCAN", "program": "our DFT code", "energy_above_hull_meV_per_atom": 51, "magnetic_order": "none"}, "run_times": {"this_property": ["Our DFT code, r²SCAN single point with Bader charges (8 atoms, 540 k-points): 40 s on 4 vCPUs (AMD EPYC)."]}}